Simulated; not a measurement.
{"formula": "SrAl2S4", "space_group": "Fddd", "property": "point defect", "of": {"defect": "Cl on S's site", "site": ["S", "32h", 0.0009, 0.2503, 0.6693]}, "method": {"name": "r²SCAN supercell at one k-point, searched from several starting structures in PBEsol, corrected for its size, and set against HSE06's band edges", "program": "VASP 6.6.1, with our DFT code for the band edges and the permittivity, and pydefect 0.10.1 for the correction", "known_error": "Twenty donors' levels were 0.15 eV from measured ones on average, but the seven deeper than 0.1 eV were 0.4 off and the worst 1.4; formation energies were 0.5 eV off for Schottky and Frenkel pairs, nearly all in halides, and a like calculation of neutral oxygen vacancies was 0.8 eV off."}, "notes": ["The remaining notes are on the crystal's structure and ground state.", "The gap in r²SCAN is typically 20 to 30% too narrow, by our tests."], "caution": "Some of these results are doubtful; see the notes after them.", "values": {"host_band_gap_eV": 4.81, "stable_charges": [1, -1, -2], "transition_levels": [{"charges": "+1/-1", "above_valence_band_eV": 3.72, "below_conduction_band_eV": 1.09}, {"charges": "-1/-2", "above_valence_band_eV": 4.58, "below_conduction_band_eV": 0.23}], "formation_energy_with_fermi_level_at_valence_band_top_eV": {"+1": -1.8, "0": 2.05, "-1": 5.64, "-2": 10.22, "-3": 15.21}, "formation_energy_with_fermi_level_in_mid_gap_eV": 0.61, "growth_for_these_energies": {"favours_the_defect": "most", "chemical_potentials_from_elements_at_0_K_eV": {"Cl": -2.47, "S": -2.07}, "in_equilibrium_with": ["elemental Al", "solid Al₂S₃ from the Materials Project", "solid SrCl₂ from the Materials Project"]}, "unpaired_electrons": {"+1": 0, "-1": 0, "-2": 1}, "capture_of_a_carrier": {"charge_before": -1, "captures": "hole", "zero_phonon_line_eV": 3.6, "relaxation_energy_eV": 2.11, "mean_phonon_energy_meV": null, "huang_rhys_factor": null, "classical_barrier_to_nonradiative_capture_eV": null, "emission_peak_if_radiative_eV": 1.49, "emission_width_at_300_K_eV": 0.81}}, "structure": {"origin_choice": 2, "cell": {"a": 12.174, "b": 20.55, "c": 21.04}, "sites": [["Sr", "8a", 0.125, 0.125, 0.125], ["Sr", "8b", 0.125, 0.125, 0.625], ["Sr", "16g", 0.125, 0.125, 0.3736], ["Al", "32h", 0.084, 0.303, 0.2499], ["Al", "32h", 0.1219, 0.2627, 0.7504], ["S", "32h", 0.0007, 0, 0.9189], ["S", "32h", 0.0009, 0.2503, 0.6693], ["S", "32h", 0.0097, 0.3459, 0.4992], ["S", "32h", 0.014, 0.0747, 0.7507]], "relaxed_in": "r²SCAN", "starting_structure": "a calculated one from the Materials Project"}, "ground_state": {"method": "r²SCAN", "program": "our DFT code", "energy_above_hull_meV_per_atom": 0, "magnetic_order": "none"}, "notes_on_the_results": {"notes": ["Charges from +1 to −3 were calculated, in a supercell of 56 atoms whose images lie 11.9 Å apart. There, at one mean-value k-point, away from Γ, VASP relaxed 23 defect structures with PBEsol, and then, with r²SCAN, the best at each charge that the defect held. A relaxation stops, often at its first step in the second functional, once it is predicted to gain under 4 meV more in the first or 8 meV in the second, and that gain is counted. One that runs out of steps may have up to 50 meV left. The size correction (after Kumagai and Oba) uses a static permittivity of 7.4 to 8.2 by axis. Of three sites it is on the one that is lowest at a charge of +1, by 0.02 and 0.04 eV in PBEsol. Its other charges were started only there, and on another site its levels may differ. Of the four sites that S has, only three were calculated.", "Aligned by the mean electrostatic potential, HSE06's valence-band top lies 0.44 eV below r²SCAN's, and its conduction-band bottom 0.21 eV above r²SCAN's, whose gap is 4.16 eV with the supercell's settings. Unless it is said below, a deep level stays put while those edges move, so its depth changes by that edge's shift.", "The level (+1/−1) takes more than one electron at once (negative U), and there the charge 0 lies 0.12 eV higher.", "At a charge of +1, it has 2 Al at 2.38 Å and 2 Sr at 3.32 Å, where S had 2 Al at 2.27 Å and 2 Sr at 3.13 Å. At a charge of −1, it has 2 Sr at 2.85 to 2.94 Å, 3 Al at 2.95 to 3.40 Å and 7 S at 3.22 to 3.46 Å, where S had 2 Al at 2.27 Å and 2 Sr at 3.13 Å (of which 1 Sr is now 5.15 Å away and 1 Al is now 4.60 Å away), and lies 3.0 Å off the site. At a charge of −2, with one unpaired electron and 59% of the atoms' spin on two Al, it has 2 Sr at 2.87 to 2.93 Å, 3 Al at 2.89 to 3.36 Å and 7 S at 3.19 to 3.40 Å, where S had 2 Al at 2.27 Å and 2 Sr at 3.13 Å (of which 1 Sr is now 5.07 Å away and 1 Al is now 4.64 Å away), and lies 3.1 Å off the site.", "At a charge of −1 the defect can capture a hole from the valence-band top, which frees 3.60 eV. The atoms then rearrange, by 14.1 amu^½ Å in mass-weighted distance, and give 2.11 eV to phonons, so the emission peaks at 1.49 eV. Of that relaxation, 0.19 eV is the correction for the cell's size, mostly for the ions' polarisation beyond it. The motion and its forces are only those within the cell. An atom moves by 1.5 Å or more, so that distance is too long if a like site lies nearer. By the forces that set off that motion, the phonons' mean energy is 24 meV, and so the Huang–Rhys factor is 87. That makes the band 0.53 eV wide at half its height in the cold, and 0.81 eV at 300 K. The two states' parabolas cross 0.26 eV up, which is the classical barrier to capture without light. Any error in HSE06's gap passes into these energies. This capture is at the level (0/−1), 3.60 eV above the valence-band top and 1.21 eV below the conduction-band bottom. That isn't among the levels above, since the state at a charge of 0 misses being stable by 0.12 eV where it comes nearest. In that state, with one unpaired electron and 50% of the atoms' spin on one Al, it has 2 Al at 2.24 to 2.95 Å and 1 Sr at 3.04 Å, where S had 2 Al at 2.27 Å and 2 Sr at 3.13 Å (of which 1 Sr is now 3.42 Å away), and lies 0.8 Å off the site. One pair of parabolas doesn't describe so long a move, so the phonons' energy, the Huang–Rhys factor and the barrier can't be trusted. The hole is taken from its band's edge, though by this method it first traps itself in this crystal, by 0.33 eV, which would lower the zero-phonon line by as much. In our tests in GaN, this method's emission peaks were 0.15 to 0.9 eV too low.", "That near the conduction-band bottom, and at so high a charge, (−1/−2) may not lie in the gap at all, given the error of the correction for the cell's size.", "Cl₂ is taken as no richer than at 1000 K and 1 bar, and all else is at 0 K. With the Fermi level less than 1.80 eV above the valence-band top its energy is below zero, so it would form until it had pushed the Fermi level back.", "The size correction reaches 1.6 eV, so the energy at a charge of −3 is less sure. At a charge of −1 and −2 it has moved so far that it is really an interstitial beside a vacancy. Only the nearest neighbours are listed, so longer bonds may be left out. HSE06 often makes so wide a gap too narrow, by a few tenths of an eV or, in the widest, by over 2 eV, so levels may lie further from one edge or both than is given, and one just inside the true gap may be missed. The edges' error also passes into the formation energies of charged states, and of those with a shallow or localised carrier."]}, "run_times": {"this_property": ["Our DFT code, r²SCAN single point (56 atoms, 2×2×2 k-mesh): 31 s on 4 vCPUs (AMD EPYC).", "Our DFT code, HSE06 single point with band energies (56 atoms, 4 k-points, bands at 1 k-point): 3.6 min on 32 vCPUs (AMD EPYC).", "Our DFT code, r²SCAN single point with band energies (56 atoms, 3×3×3 k-mesh, bands at 4 k-points): 23 s on 16 vCPUs (AMD EPYC).", "Our DFT code, r²SCAN DFPT Γ-point phonons, permittivity and Born charges with their ground state (56 atoms, 2×2×2 k-mesh, further k-points of its own for the field's response): 3.5 min on 16 vCPUs (AMD EPYC).", "pydefect, finite-size charge corrections, 25 runs: 2 to 3 s each on 4 vCPUs, summing to 52 s.", "Its runs, timed or not, include those on the perfect crystal, and any on an element, but not those behind its hull of competing phases."]}}